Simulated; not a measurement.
{"material": "amorphous Ga₀.₅Si₀.₅O₁.₅N₀.₁₇ on 4H-SiC", "family": "amorphous insulators on GaN and silicon carbide", "design": {"channel": "4H-SiC", "host": "Si", "guest": "Ga", "share": 0.5, "nitrogen": 0.1}, "what": "one periodic stack of amorphous Ga₀.₅Si₀.₅O₁.₅N₀.₁₇ and 4H-SiC(0001), with two interfaces", "formula": "Ga21C120H24N7O75Si141", "method": "Quenched from the melt with the learned potential PET-MAD, and partly relaxed in r²SCAN with the channel's inner planes held. The barriers use this stack's line-up, HSE06 edges for the channel, and dielectric-dependent PBE0 edges for the vibrating glass. The channel is two mirrored halves, whose backs are capped with hydrogen and face each other across a gap.", "check_against_measurements": {"summary": "Barriers for holes were compared with 18 photoemission values from three groups, mostly of simple oxides on GaN. A change of insulator within one group's values was 0.63 eV off, against 1.03 eV for predicting no change, but among the metal oxides alone it was hardly better than predicting no change. Barriers for electrons failed the same check (1.6 eV off, no better than no change), and oxynitrides, the interface's own dipole and the other properties are unchecked.", "properties": {"barrier for holes": {"bar": "missed, with an error in a change of 0.63 eV, where 0.5 was allowed and predicting no change gives 1.03", "least_change_taken_as_resolved": "0.65 eV"}}, "failed": {"barrier for electrons": "an error in a change of 1.63 eV, against a bar of 0.50 and 1.60 for predicting no change"}}, "known_limit": "Against 12 measured cases on GaN and SiC, ten of this method's conduction edges were within about 0.8 eV, as often high as low. MgO's was about 3 eV too low, and that of an oxide of Al and Ti 1.5 eV too high. So a change in the barrier for electrons between insulators was no better than predicting none.", "caveats": ["By our own rule, a cell is partly crystallised if its cations' strongest Bragg peak is over half a perfect crystal's. Glassy ones have 0.15 to 0.4 of it, and some lie between.", "The hybrid's gaps of these glasses can miss those of real films by about 2 eV either way. Silica's is 9.9 eV against a measured 8.9 (Afanas'ev and Stesmans, 2000), and MgO's barriers on GaN are 2.3 eV for holes and 0.1 for electrons, against a measured 1.2 and 2.8 (Supardan and colleagues, 2019)."], "against_photoemission": "This very pair wasn't compared. In the check's SiO₂ on 4H-SiC, the insulator's conduction edge over the channel's valence edge is 0.13 eV above one group's measured value, and the barrier for holes is 0.88 eV above one group's measured value. Nitrogen moves the valence edge, and this design may miss by another amount.", "quench_ps": 13.8, "partly_crystallised": false, "strongest_bragg_peak_of_the_cations": 0.189, "barriers_ev": {"electrons": 1.038, "holes": 2.18}, "r2scan_gap_at_one_k_point_ev": 0.006, "largest_force_left_ev_angstrom": 0.118, "structure_from_learned_potential": {"lattice_angstrom": [[9.228, 5.328, 0.0], [-9.228, 5.328, 0.0], [0.0, 0.0, 46.976]], "sites_fractional": [["Si", 0.9956, 0.4959, 0.5827], ["Si", 0.1644, 0.8287, 0.584], ["Si", 0.0002, 0.0017, 0.5832], ["Si", 0.1637, 0.3357, 0.585], ["Si", 0.3316, 0.6715, 0.5835], ["Si", 0.3342, 0.1689, 0.582], ["Si", 0.4996, 0.5026, 0.5813], ["Si", 0.6672, 0.8332, 0.5833], ["Si", 0.5044, 0.0023, 0.5831], ["Si", 0.6655, 0.3366, 0.5827], ["Si", 0.8329, 0.6689, 0.5846], ["Si", 0.839, 0.1663, 0.5857], ["C", 0.1639, 0.665, 0.5692], ["C", 0.333, 0.9992, 0.5707], ["C", 0.1665, 0.1695, 0.5706], ["C", 0.3309, 0.5025, 0.5708], ["C", 0.5006, 0.8344, 0.5698], ["C", 0.4991, 0.3344, 0.568], ["C", 0.6672, 0.6673, 0.5693], ["C", 0.8339, 0.0002, 0.5696], ["C", 0.6715, 0.1704, 0.571], ["C", 0.832, 0.5026, 0.5701], ["C", 0.0011, 0.8348, 0.5705], ["C", 0.9998, 0.3321, 0.5695], ["Si", 0.1661, 0.6663, 0.5297], ["Si", 0.3331, 0.9995, 0.5301], ["Si", 0.1662, 0.1675, 0.5301], ["Si", 0.3321, 0.5003, 0.5302], ["Si", 0.5001, 0.8334, 0.5299], ["Si", 0.5001, 0.3335, 0.529], ["Si", 0.6672, 0.6669, 0.5297], ["Si", 0.8334, 0.0003, 0.53], ["Si", 0.6683, 0.1675, 0.5304], ["Si", 0.8329, 0.5007, 0.53], ["Si", 1.0, 0.8333, 0.5302], ["Si", 0.9998, 0.3326, 0.53], ["C", 0.1667, 0.5, 0.5165], ["C", 0.3333, 0.8333, 0.5165], ["C", 0.1667, 1.0, 0.5165], ["C", 0.3333, 0.3333, 0.5165], ["C", 0.5, 0.6667, 0.5165], ["C", 0.5, 0.1667, 0.5165], ["C", 0.6667, 0.5, 0.5165], ["C", 0.8333, 0.8333, 0.5165], ["C", 0.6667, 1.0, 0.5165], ["C", 0.8333, 0.3333, 0.5165], ["C", 0.0, 0.6667, 0.5165], ["C", 0.0, 0.1667, 0.5165], ["Si", 0.1667, 0.5, 0.4762], ["Si", 0.3333, 0.8333, 0.4762], ["Si", 0.1667, 1.0, 0.4762], ["Si", 0.3333, 0.3333, 0.4762], ["Si", 0.5, 0.6667, 0.4762], ["Si", 0.5, 0.1667, 0.4762], ["Si", 0.6667, 0.5, 0.4762], ["Si", 0.8333, 0.8333, 0.4762], ["Si", 0.6667, 1.0, 0.4762], ["Si", 0.8333, 0.3333, 0.4762], ["Si", 0.0, 0.6667, 0.4762], ["Si", 0.0, 0.1667, 0.4762], ["C", 0.1667, 0.6667, 0.4627], ["C", 0.3333, 0.0, 0.4627], ["C", 0.1667, 0.1667, 0.4627], ["C", 0.3333, 0.5, 0.4627], ["C", 0.5, 0.8333, 0.4627], ["C", 0.5, 0.3333, 0.4627], ["C", 0.6667, 0.6667, 0.4627], ["C", 0.8333, 0.0, 0.4627], ["C", 0.6667, 0.1667, 0.4627], ["C", 0.8333, 0.5, 0.4627], ["C", 0.0, 0.8333, 0.4627], ["C", 0.0, 0.3333, 0.4627], ["Si", 0.1667, 0.6667, 0.4226], ["Si", 0.3333, 0.0, 0.4226], ["Si", 0.1667, 0.1667, 0.4226], ["Si", 0.3333, 0.5, 0.4226], ["Si", 0.5, 0.8333, 0.4226], ["Si", 0.5, 0.3333, 0.4226], ["Si", 0.6667, 0.6667, 0.4226], ["Si", 0.8333, 0.0, 0.4226], ["Si", 0.6667, 0.1667, 0.4226], ["Si", 0.8333, 0.5, 0.4226], ["Si", 0.0, 0.8333, 0.4226], ["Si", 0.0, 0.3333, 0.4226], ["C", 1.0, 0.5, 0.4093], ["C", 0.1667, 0.8333, 0.4093], ["C", 0.0, 0.0, 0.4093], ["C", 0.1667, 0.3333, 0.4093], ["C", 0.3333, 0.6667, 0.4093], ["C", 0.3333, 0.1667, 0.4093], ["C", 0.5, 0.5, 0.4093], ["C", 0.6667, 0.8333, 0.4093], ["C", 0.5, 1.0, 0.4093], ["C", 0.6667, 0.3333, 0.4093], ["C", 0.8333, 0.6667, 0.4093], ["C", 0.8333, 0.1667, 0.4093], ["Si", 1.0, 0.5, 0.369], ["Si", 0.1667, 0.8333, 0.369], ["Si", 0.0, 0.0, 0.369], ["Si", 0.1667, 0.3333, 0.369], ["Si", 0.3333, 0.6667, 0.369], ["Si", 0.3333, 0.1667, 0.369], ["Si", 0.5, 0.5, 0.369], ["Si", 0.6667, 0.8333, 0.369], ["Si", 0.5, 1.0, 0.369], ["Si", 0.6667, 0.3333, 0.369], ["Si", 0.8333, 0.6667, 0.369], ["Si", 0.8333, 0.1667, 0.369], ["C", 0.1667, 0.6667, 0.3555], ["C", 0.3333, 0.0, 0.3555], ["C", 0.1667, 0.1667, 0.3555], ["C", 0.3333, 0.5, 0.3555], ["C", 0.5, 0.8333, 0.3555], ["C", 0.5, 0.3333, 0.3555], ["C", 0.6667, 0.6667, 0.3555], ["C", 0.8333, 0.0, 0.3555], ["C", 0.6667, 0.1667, 0.3555], ["C", 0.8333, 0.5, 0.3555], ["C", 0.0, 0.8333, 0.3555], ["C", 0.0, 0.3333, 0.3555], ["H", 0.1667, 0.6667, 0.3328], ["H", 0.3333, 0.0, 0.3328], ["H", 0.1667, 0.1667, 0.3328], ["H", 0.3333, 0.5, 0.3328], ["H", 0.5, 0.8333, 0.3328], ["H", 0.5, 0.3333, 0.3328], ["H", 0.6667, 0.6667, 0.3328], ["H", 0.8333, 0.0, 0.3328], ["H", 0.6667, 0.1667, 0.3328], ["H", 0.8333, 0.5, 0.3328], ["H", 0.0, 0.8333, 0.3328], ["H", 0.0, 0.3333, 0.3328], ["Si", 0.0008, 0.5046, 0.0006], ["Si", 0.166, 0.8358, 0.9988], ["Si", 0.0016, 0.0084, 0.9988], ["Si", 0.1672, 0.3461, 0.0016], ["Si", 0.3345, 0.6726, 0.0003], ["Si", 0.3321, 0.1676, 0.9984], ["Si", 0.5013, 0.5034, 0.9989], ["Si", 0.6703, 0.838, 0.9989], ["Si", 0.5006, 0.0042, 0.9995], ["Si", 0.6653, 0.336, 0.9994], ["Si", 0.8328, 0.6705, 0.9984], ["Si", 0.8339, 0.1714, 0.0009], ["C", 0.1671, 0.6713, 0.0137], ["C", 0.3317, 0.0024, 0.0131], ["C", 0.1687, 0.1755, 0.0123], ["C", 0.3365, 0.5065, 0.0136], ["C", 0.5017, 0.8371, 0.0126], ["C", 0.4982, 0.3345, 0.0129], ["C", 0.6668, 0.6692, 0.013], ["C", 0.8354, 0.004, 0.0139], ["C", 0.6665, 0.1714, 0.0137], ["C", 0.833, 0.503, 0.0126], ["C", 0.9998, 0.8383, 0.0121], ["C", 0.0005, 0.3393, 0.0146], ["Si", 0.1668, 0.668, 0.0536], ["Si", 0.3329, 0.0005, 0.0531], ["Si", 0.1672, 0.1681, 0.0531], ["Si", 0.3344, 0.5012, 0.0537], ["Si", 0.5004, 0.834, 0.0531], ["Si", 0.4995, 0.3331, 0.0531], ["Si", 0.6669, 0.6672, 0.053], ["Si", 0.8337, 0.0001, 0.0534], ["Si", 0.6663, 0.1675, 0.0535], ["Si", 0.833, 0.5004, 0.0531], ["Si", 0.9996, 0.8342, 0.0527], ["Si", 0.0, 0.3342, 0.0541], ["C", 0.1667, 0.5, 0.0669], ["C", 0.3333, 0.8333, 0.0669], ["C", 0.1667, 1.0, 0.0669], ["C", 0.3333, 0.3333, 0.0669], ["C", 0.5, 0.6667, 0.0669], ["C", 0.5, 0.1667, 0.0669], ["C", 0.6667, 0.5, 0.0669], ["C", 0.8333, 0.8333, 0.0669], ["C", 0.6667, 1.0, 0.0669], ["C", 0.8333, 0.3333, 0.0669], ["C", 0.0, 0.6667, 0.0669], ["C", 0.0, 0.1667, 0.0669], ["Si", 0.1667, 0.5, 0.1072], ["Si", 0.3333, 0.8333, 0.1072], ["Si", 0.1667, 1.0, 0.1072], ["Si", 0.3333, 0.3333, 0.1072], ["Si", 0.5, 0.6667, 0.1072], ["Si", 0.5, 0.1667, 0.1072], ["Si", 0.6667, 0.5, 0.1072], ["Si", 0.8333, 0.8333, 0.1072], ["Si", 0.6667, 1.0, 0.1072], ["Si", 0.8333, 0.3333, 0.1072], ["Si", 0.0, 0.6667, 0.1072], ["Si", 0.0, 0.1667, 0.1072], ["C", 0.1667, 0.6667, 0.1206], ["C", 0.3333, 0.0, 0.1206], ["C", 0.1667, 0.1667, 0.1206], ["C", 0.3333, 0.5, 0.1206], ["C", 0.5, 0.8333, 0.1206], ["C", 0.5, 0.3333, 0.1206], ["C", 0.6667, 0.6667, 0.1206], ["C", 0.8333, 0.0, 0.1206], ["C", 0.6667, 0.1667, 0.1206], ["C", 0.8333, 0.5, 0.1206], ["C", 0.0, 0.8333, 0.1206], ["C", 0.0, 0.3333, 0.1206], ["Si", 0.1667, 0.6667, 0.1608], ["Si", 0.3333, 0.0, 0.1608], ["Si", 0.1667, 0.1667, 0.1608], ["Si", 0.3333, 0.5, 0.1608], ["Si", 0.5, 0.8333, 0.1608], ["Si", 0.5, 0.3333, 0.1608], ["Si", 0.6667, 0.6667, 0.1608], ["Si", 0.8333, 0.0, 0.1608], ["Si", 0.6667, 0.1667, 0.1608], ["Si", 0.8333, 0.5, 0.1608], ["Si", 0.0, 0.8333, 0.1608], ["Si", 0.0, 0.3333, 0.1608], ["C", 1.0, 0.5, 0.1741], ["C", 0.1667, 0.8333, 0.1741], ["C", 0.0, 0.0, 0.1741], ["C", 0.1667, 0.3333, 0.1741], ["C", 0.3333, 0.6667, 0.1741], ["C", 0.3333, 0.1667, 0.1741], ["C", 0.5, 0.5, 0.1741], ["C", 0.6667, 0.8333, 0.1741], ["C", 0.5, 1.0, 0.1741], ["C", 0.6667, 0.3333, 0.1741], ["C", 0.8333, 0.6667, 0.1741], ["C", 0.8333, 0.1667, 0.1741], ["Si", 1.0, 0.5, 0.2144], ["Si", 0.1667, 0.8333, 0.2144], ["Si", 0.0, 0.0, 0.2144], ["Si", 0.1667, 0.3333, 0.2144], ["Si", 0.3333, 0.6667, 0.2144], ["Si", 0.3333, 0.1667, 0.2144], ["Si", 0.5, 0.5, 0.2144], ["Si", 0.6667, 0.8333, 0.2144], ["Si", 0.5, 1.0, 0.2144], ["Si", 0.6667, 0.3333, 0.2144], ["Si", 0.8333, 0.6667, 0.2144], ["Si", 0.8333, 0.1667, 0.2144], ["C", 0.1667, 0.6667, 0.2278], ["C", 0.3333, 0.0, 0.2278], ["C", 0.1667, 0.1667, 0.2278], ["C", 0.3333, 0.5, 0.2278], ["C", 0.5, 0.8333, 0.2278], ["C", 0.5, 0.3333, 0.2278], ["C", 0.6667, 0.6667, 0.2278], ["C", 0.8333, 0.0, 0.2278], ["C", 0.6667, 0.1667, 0.2278], ["C", 0.8333, 0.5, 0.2278], ["C", 0.0, 0.8333, 0.2278], ["C", 0.0, 0.3333, 0.2278], ["H", 0.1667, 0.6667, 0.2506], ["H", 0.3333, 0.0, 0.2506], ["H", 0.1667, 0.1667, 0.2506], ["H", 0.3333, 0.5, 0.2506], ["H", 0.5, 0.8333, 0.2506], ["H", 0.5, 0.3333, 0.2506], ["H", 0.6667, 0.6667, 0.2506], ["H", 0.8333, 0.0, 0.2506], ["H", 0.6667, 0.1667, 0.2506], ["H", 0.8333, 0.5, 0.2506], ["H", 0.0, 0.8333, 0.2506], ["H", 0.0, 0.3333, 0.2506], ["O", 0.9851, 0.0802, 0.8716], ["N", 0.0155, 0.0311, 0.9615], ["O", 0.3463, 0.8786, 0.6597], ["O", 0.4741, 0.9983, 0.732], ["Si", 0.3904, 0.2681, 0.7853], ["O", 0.4875, 0.7795, 0.8286], ["Si", 0.2387, 0.7428, 0.64], ["Ga", 0.0704, 0.436, 0.6437], ["O", 0.8963, 0.5437, 0.7283], ["O", 0.7486, 0.1248, 0.8654], ["O", 0.3254, 0.7602, 0.8781], ["O", 0.8584, 0.1622, 0.6197], ["O", 0.7115, 0.8646, 0.8782], ["O", 0.9226, 0.4312, 0.7759], ["Si", 0.9162, 0.3398, 0.8036], ["O", 0.4319, 0.0508, 0.8552], ["Ga", 0.0275, 0.3109, 0.7109], ["Si", 0.4787, 0.6106, 0.7126], ["O", 0.6126, 0.9404, 0.6648], ["O", 0.8351, 0.6832, 0.619], ["O", 0.2085, 0.4763, 0.8689], ["O", 0.6885, 0.9442, 0.7184], ["O", 0.0758, 0.3517, 0.805], ["Ga", 0.6257, 0.7527, 0.8488], ["Si", 0.2446, 0.4275, 0.7975], ["O", 0.3785, 0.1935, 0.8155], ["O", 0.051, 0.6061, 0.8702], ["Si", 0.8186, 0.0382, 0.8818], ["Ga", 0.309, 0.2764, 0.6925], ["Si", 0.7764, 0.3727, 0.722], ["O", 0.6391, 0.2815, 0.7431], ["O", 0.1532, 0.1367, 0.6723], ["O", 0.3542, 0.4601, 0.6995], ["Si", 0.5109, 0.9929, 0.6513], ["O", 0.4824, 0.3468, 0.6618], ["O", 0.6523, 0.339, 0.964], ["Si", 0.6887, 0.8832, 0.6862], ["O", 0.5354, 0.1495, 0.9107], ["O", 0.6731, 0.828, 0.6173], ["Ga", 0.8868, 0.7965, 0.8066], ["Si", 0.4126, 0.195, 0.8496], ["O", 0.8422, 0.1758, 0.9672], ["N", 0.2838, 0.2169, 0.8665], ["O", 0.5995, 0.7059, 0.688], ["O", 0.1583, 0.8277, 0.9641], ["O", 0.551, 0.4084, 0.7806], ["O", 0.5579, 0.6478, 0.7922], ["O", 0.1715, 0.3747, 0.9649], ["Ga", 0.3275, 0.4103, 0.8604], ["N", 0.5665, 0.8824, 0.7734], ["O", 0.6855, 0.8499, 0.9648], ["O", 0.0487, 0.9296, 0.7858], ["O", 0.8284, 0.0778, 0.9145], ["Si", 0.6123, 0.5718, 0.7702], ["O", 0.4315, 0.7251, 0.7255], ["Ga", 0.1329, 0.9563, 0.9438], ["O", 0.8942, 0.4277, 0.8301], ["Si", 0.137, 0.1273, 0.8889], ["Si", 0.5502, 0.2671, 0.682], ["N", 0.32, 0.1556, 0.9607], ["O", 0.305, 0.8425, 0.8095], ["O", 0.7731, 0.862, 0.8198], ["Si", 0.6465, 0.488, 0.8744], ["O", 0.3531, 0.1931, 0.6167], ["O", 0.7072, 0.3895, 0.6921], ["O", 0.9937, 0.7145, 0.8211], ["Ga", 0.0658, 0.5449, 0.7518], ["O", 0.8468, 0.2737, 0.718], ["O", 0.5635, 0.152, 0.6628], ["O", 0.1489, 0.6104, 0.6611], ["O", 0.107, 0.735, 0.7588], ["O", 0.5042, 0.5003, 0.9643], ["N", 0.5836, 0.3216, 0.8601], ["O", 0.7924, 0.6691, 0.7732], ["O", 0.3225, 0.6851, 0.618], ["O", 0.148, 0.4749, 0.7295], ["O", 0.6398, 0.3437, 0.6171], ["O", 0.4941, 0.4857, 0.616], ["O", 0.8026, 0.5931, 0.8584], ["Ga", 0.9655, 0.0234, 0.7576], ["O", 0.8253, 0.6582, 0.964], ["Ga", 0.7621, 0.999, 0.7891], ["Si", 0.9364, 0.579, 0.8454], ["O", 0.0458, 0.1516, 0.7244], ["Ga", 0.6221, 0.1788, 0.8775], ["Ga", 0.998, 0.1463, 0.6442], ["O", 0.5439, 0.5592, 0.8635], ["Si", 0.1674, 0.5277, 0.9509], ["N", 0.4189, 0.1974, 0.7069], ["Ga", 0.9338, 0.7156, 0.7445], ["Ga", 0.8304, 0.017, 0.9488], ["Si", 0.1902, 0.5999, 0.8839], ["Ga", 0.8274, 0.8336, 0.6358], ["O", 0.1648, 0.2536, 0.9121], ["O", 0.7932, 0.1718, 0.8023], ["O", 0.5155, 0.0024, 0.6171], ["Si", 0.5388, 0.8903, 0.738], ["O", 0.9799, 0.4822, 0.6164], ["O", 0.1641, 0.8102, 0.6185], ["O", 0.1646, 0.5557, 0.9179], ["O", 0.3137, 0.6549, 0.9656], ["O", 0.0179, 0.293, 0.6703], ["O", 0.0206, 0.5049, 0.9659], ["Si", 0.4741, 0.1504, 0.7371], ["Ga", 0.4988, 0.1601, 0.9461], ["Ga", 0.3725, 0.8618, 0.8456], ["O", 0.5694, 0.5799, 0.7375], ["O", 0.2706, 0.3165, 0.7764], ["Ga", 0.1556, 0.8362, 0.7931], ["O", 0.3497, 0.447, 0.8228], ["N", 0.8573, 0.9393, 0.6705], ["Si", 0.4643, 0.7322, 0.7941], ["O", 0.3005, 0.596, 0.7849], ["O", 0.1501, 0.3331, 0.6203], ["O", 0.9975, 0.0007, 0.6185], ["O", 0.1335, 0.99, 0.9059], ["O", 0.3694, 0.1405, 0.763], ["Ga", 0.0097, 0.0072, 0.6971], ["Si", 0.4935, 0.3429, 0.6276], ["Ga", 0.1895, 0.2222, 0.9481], ["O", 0.964, 0.8833, 0.7284], ["O", 0.5008, 0.0132, 0.9657], ["O", 0.6634, 0.5004, 0.9084], ["Ga", 0.6651, 0.5145, 0.9461]]}, "structure_after_r2scan": {"lattice_angstrom": [[9.228, 5.328, 0.0], [-9.228, 5.328, 0.0], [0.0, 0.0, 46.976]], "sites_fractional": [["Si", 0.9957, 0.4938, 0.583], ["Si", 0.164, 0.8265, 0.584], ["Si", 0.9996, 0.9982, 0.5832], ["Si", 0.1655, 0.3345, 0.5846], ["Si", 0.3314, 0.6694, 0.5837], ["Si", 0.3337, 0.1658, 0.5822], ["Si", 0.5, 0.5, 0.5822], ["Si", 0.667, 0.8308, 0.5833], ["Si", 0.5049, 0.9994, 0.5837], ["Si", 0.6655, 0.3333, 0.5831], ["Si", 0.8329, 0.666, 0.5845], ["Si", 0.8405, 0.1645, 0.586], ["C", 0.1632, 0.6624, 0.5694], ["C", 0.3331, 0.9966, 0.5711], ["C", 0.1659, 0.1665, 0.5707], ["C", 0.3322, 0.5011, 0.5711], ["C", 0.4999, 0.8317, 0.5699], ["C", 0.4988, 0.3318, 0.5683], ["C", 0.6661, 0.6638, 0.5694], ["C", 0.8333, 0.9973, 0.5697], ["C", 0.6711, 0.1672, 0.5714], ["C", 0.8313, 0.4992, 0.5702], ["C", 0.0007, 0.8321, 0.5705], ["C", 0.0001, 0.33, 0.5696], ["Si", 0.1662, 0.666, 0.5298], ["Si", 0.3335, 0.9993, 0.5303], ["Si", 0.1663, 0.1671, 0.5301], ["Si", 0.3328, 0.5005, 0.5303], ["Si", 0.5003, 0.8331, 0.53], ["Si", 0.5004, 0.3335, 0.5292], ["Si", 0.667, 0.6664, 0.5298], ["Si", 0.8336, 0.0002, 0.53], ["Si", 0.6686, 0.1673, 0.5306], ["Si", 0.833, 0.5004, 0.5301], ["Si", 0.0002, 0.8332, 0.5302], ["Si", 0.0002, 0.3327, 0.53], ["C", 0.1667, 0.5, 0.5165], ["C", 0.3333, 0.8333, 0.5165], ["C", 0.1667, 1.0, 0.5165], ["C", 0.3333, 0.3333, 0.5165], ["C", 0.5, 0.6667, 0.5165], ["C", 0.5, 0.1667, 0.5165], ["C", 0.6667, 0.5, 0.5165], ["C", 0.8333, 0.8333, 0.5165], ["C", 0.6667, 1.0, 0.5165], ["C", 0.8333, 0.3333, 0.5165], ["C", 0.0, 0.6667, 0.5165], ["C", 0.0, 0.1667, 0.5165], ["Si", 0.1667, 0.5, 0.4762], ["Si", 0.3333, 0.8333, 0.4762], ["Si", 0.1667, 1.0, 0.4762], ["Si", 0.3333, 0.3333, 0.4762], ["Si", 0.5, 0.6667, 0.4762], ["Si", 0.5, 0.1667, 0.4762], ["Si", 0.6667, 0.5, 0.4762], ["Si", 0.8333, 0.8333, 0.4762], ["Si", 0.6667, 1.0, 0.4762], ["Si", 0.8333, 0.3333, 0.4762], ["Si", 0.0, 0.6667, 0.4762], ["Si", 0.0, 0.1667, 0.4762], ["C", 0.1667, 0.6667, 0.4627], ["C", 0.3333, 0.0, 0.4627], ["C", 0.1667, 0.1667, 0.4627], ["C", 0.3333, 0.5, 0.4627], ["C", 0.5, 0.8333, 0.4627], ["C", 0.5, 0.3333, 0.4627], ["C", 0.6667, 0.6667, 0.4627], ["C", 0.8333, 0.0, 0.4627], ["C", 0.6667, 0.1667, 0.4627], ["C", 0.8333, 0.5, 0.4627], ["C", 0.0, 0.8333, 0.4627], ["C", 0.0, 0.3333, 0.4627], ["Si", 0.1667, 0.6667, 0.4226], ["Si", 0.3333, 0.0, 0.4226], ["Si", 0.1667, 0.1667, 0.4226], ["Si", 0.3333, 0.5, 0.4226], ["Si", 0.5, 0.8333, 0.4226], ["Si", 0.5, 0.3333, 0.4226], ["Si", 0.6667, 0.6667, 0.4226], ["Si", 0.8333, 0.0, 0.4226], ["Si", 0.6667, 0.1667, 0.4226], ["Si", 0.8333, 0.5, 0.4226], ["Si", 0.0, 0.8333, 0.4226], ["Si", 0.0, 0.3333, 0.4226], ["C", 1.0, 0.5, 0.4093], ["C", 0.1667, 0.8333, 0.4093], ["C", 0.0, 0.0, 0.4093], ["C", 0.1667, 0.3333, 0.4093], ["C", 0.3333, 0.6667, 0.4093], ["C", 0.3333, 0.1667, 0.4093], ["C", 0.5, 0.5, 0.4093], ["C", 0.6667, 0.8333, 0.4093], ["C", 0.5, 1.0, 0.4093], ["C", 0.6667, 0.3333, 0.4093], ["C", 0.8333, 0.6667, 0.4093], ["C", 0.8333, 0.1667, 0.4093], ["Si", 1.0, 0.5, 0.369], ["Si", 0.1667, 0.8333, 0.369], ["Si", 0.0, 0.0, 0.369], ["Si", 0.1667, 0.3333, 0.369], ["Si", 0.3333, 0.6667, 0.369], ["Si", 0.3333, 0.1667, 0.369], ["Si", 0.5, 0.5, 0.369], ["Si", 0.6667, 0.8333, 0.369], ["Si", 0.5, 1.0, 0.369], ["Si", 0.6667, 0.3333, 0.369], ["Si", 0.8333, 0.6667, 0.369], ["Si", 0.8333, 0.1667, 0.369], ["C", 0.1667, 0.6667, 0.3555], ["C", 0.3333, 0.0, 0.3555], ["C", 0.1667, 0.1667, 0.3555], ["C", 0.3333, 0.5, 0.3555], ["C", 0.5, 0.8333, 0.3555], ["C", 0.5, 0.3333, 0.3555], ["C", 0.6667, 0.6667, 0.3555], ["C", 0.8333, 0.0, 0.3555], ["C", 0.6667, 0.1667, 0.3555], ["C", 0.8333, 0.5, 0.3555], ["C", 0.0, 0.8333, 0.3555], ["C", 0.0, 0.3333, 0.3555], ["H", 0.1667, 0.6667, 0.3328], ["H", 0.3333, 0.0, 0.3328], ["H", 0.1667, 0.1667, 0.3328], ["H", 0.3333, 0.5, 0.3328], ["H", 0.5, 0.8333, 0.3328], ["H", 0.5, 0.3333, 0.3328], ["H", 0.6667, 0.6667, 0.3328], ["H", 0.8333, 0.0, 0.3328], ["H", 0.6667, 0.1667, 0.3328], ["H", 0.8333, 0.5, 0.3328], ["H", 0.0, 0.8333, 0.3328], ["H", 0.0, 0.3333, 0.3328], ["Si", 0.0011, 0.5019, 0.0006], ["Si", 0.1659, 0.8321, 0.9995], ["Si", 0.002, 0.0054, 0.9991], ["Si", 0.1669, 0.3423, 0.0017], ["Si", 0.3336, 0.6692, 0.0004], ["Si", 0.3324, 0.1647, 0.9985], ["Si", 0.5011, 0.5012, 0.9991], ["Si", 0.6696, 0.8353, 0.9992], ["Si", 0.5003, 0.0015, 0.9998], ["Si", 0.6652, 0.3335, 0.9997], ["Si", 0.8324, 0.668, 0.9985], ["Si", 0.8338, 0.1688, 0.0005], ["C", 0.1665, 0.668, 0.014], ["C", 0.3311, 0.9994, 0.0134], ["C", 0.1685, 0.1724, 0.0125], ["C", 0.3357, 0.5032, 0.0136], ["C", 0.5005, 0.834, 0.0127], ["C", 0.4978, 0.3319, 0.013], ["C", 0.6661, 0.6667, 0.0132], ["C", 0.8345, 0.0011, 0.0139], ["C", 0.6663, 0.1685, 0.0136], ["C", 0.833, 0.5004, 0.0125], ["C", 0.9988, 0.8351, 0.0124], ["C", 0.9995, 0.3357, 0.0144], ["Si", 0.167, 0.6675, 0.0537], ["Si", 0.3333, 0.0003, 0.0532], ["Si", 0.1675, 0.168, 0.0532], ["Si", 0.3346, 0.5009, 0.0536], ["Si", 0.5003, 0.8335, 0.0531], ["Si", 0.4995, 0.3329, 0.0531], ["Si", 0.667, 0.667, 0.0531], ["Si", 0.834, 0.0001, 0.0534], ["Si", 0.6668, 0.1675, 0.0534], ["Si", 0.8334, 0.5002, 0.0531], ["Si", 0.9995, 0.8337, 0.0529], ["Si", 1.0, 0.3338, 0.054], ["C", 0.1667, 0.5, 0.0669], ["C", 0.3333, 0.8333, 0.0669], ["C", 0.1667, 1.0, 0.0669], ["C", 0.3333, 0.3333, 0.0669], ["C", 0.5, 0.6667, 0.0669], ["C", 0.5, 0.1667, 0.0669], ["C", 0.6667, 0.5, 0.0669], ["C", 0.8333, 0.8333, 0.0669], ["C", 0.6667, 1.0, 0.0669], ["C", 0.8333, 0.3333, 0.0669], ["C", 0.0, 0.6667, 0.0669], ["C", 0.0, 0.1667, 0.0669], ["Si", 0.1667, 0.5, 0.1072], ["Si", 0.3333, 0.8333, 0.1072], ["Si", 0.1667, 1.0, 0.1072], ["Si", 0.3333, 0.3333, 0.1072], ["Si", 0.5, 0.6667, 0.1072], ["Si", 0.5, 0.1667, 0.1072], ["Si", 0.6667, 0.5, 0.1072], ["Si", 0.8333, 0.8333, 0.1072], ["Si", 0.6667, 1.0, 0.1072], ["Si", 0.8333, 0.3333, 0.1072], ["Si", 0.0, 0.6667, 0.1072], ["Si", 0.0, 0.1667, 0.1072], ["C", 0.1667, 0.6667, 0.1206], ["C", 0.3333, 0.0, 0.1206], ["C", 0.1667, 0.1667, 0.1206], ["C", 0.3333, 0.5, 0.1206], ["C", 0.5, 0.8333, 0.1206], ["C", 0.5, 0.3333, 0.1206], ["C", 0.6667, 0.6667, 0.1206], ["C", 0.8333, 0.0, 0.1206], ["C", 0.6667, 0.1667, 0.1206], ["C", 0.8333, 0.5, 0.1206], ["C", 0.0, 0.8333, 0.1206], ["C", 0.0, 0.3333, 0.1206], ["Si", 0.1667, 0.6667, 0.1608], ["Si", 0.3333, 0.0, 0.1608], ["Si", 0.1667, 0.1667, 0.1608], ["Si", 0.3333, 0.5, 0.1608], ["Si", 0.5, 0.8333, 0.1608], ["Si", 0.5, 0.3333, 0.1608], ["Si", 0.6667, 0.6667, 0.1608], ["Si", 0.8333, 0.0, 0.1608], ["Si", 0.6667, 0.1667, 0.1608], ["Si", 0.8333, 0.5, 0.1608], ["Si", 0.0, 0.8333, 0.1608], ["Si", 0.0, 0.3333, 0.1608], ["C", 1.0, 0.5, 0.1741], ["C", 0.1667, 0.8333, 0.1741], ["C", 0.0, 0.0, 0.1741], ["C", 0.1667, 0.3333, 0.1741], ["C", 0.3333, 0.6667, 0.1741], ["C", 0.3333, 0.1667, 0.1741], ["C", 0.5, 0.5, 0.1741], ["C", 0.6667, 0.8333, 0.1741], ["C", 0.5, 1.0, 0.1741], ["C", 0.6667, 0.3333, 0.1741], ["C", 0.8333, 0.6667, 0.1741], ["C", 0.8333, 0.1667, 0.1741], ["Si", 1.0, 0.5, 0.2144], ["Si", 0.1667, 0.8333, 0.2144], ["Si", 0.0, 0.0, 0.2144], ["Si", 0.1667, 0.3333, 0.2144], ["Si", 0.3333, 0.6667, 0.2144], ["Si", 0.3333, 0.1667, 0.2144], ["Si", 0.5, 0.5, 0.2144], ["Si", 0.6667, 0.8333, 0.2144], ["Si", 0.5, 1.0, 0.2144], ["Si", 0.6667, 0.3333, 0.2144], ["Si", 0.8333, 0.6667, 0.2144], ["Si", 0.8333, 0.1667, 0.2144], ["C", 0.1667, 0.6667, 0.2278], ["C", 0.3333, 0.0, 0.2278], ["C", 0.1667, 0.1667, 0.2278], ["C", 0.3333, 0.5, 0.2278], ["C", 0.5, 0.8333, 0.2278], ["C", 0.5, 0.3333, 0.2278], ["C", 0.6667, 0.6667, 0.2278], ["C", 0.8333, 0.0, 0.2278], ["C", 0.6667, 0.1667, 0.2278], ["C", 0.8333, 0.5, 0.2278], ["C", 0.0, 0.8333, 0.2278], ["C", 0.0, 0.3333, 0.2278], ["H", 0.1667, 0.6667, 0.2506], ["H", 0.3333, 0.0, 0.2506], ["H", 0.1667, 0.1667, 0.2506], ["H", 0.3333, 0.5, 0.2506], ["H", 0.5, 0.8333, 0.2506], ["H", 0.5, 0.3333, 0.2506], ["H", 0.6667, 0.6667, 0.2506], ["H", 0.8333, 0.0, 0.2506], ["H", 0.6667, 0.1667, 0.2506], ["H", 0.8333, 0.5, 0.2506], ["H", 0.0, 0.8333, 0.2506], ["H", 0.0, 0.3333, 0.2506], ["O", 0.9869, 0.0599, 0.8712], ["N", 0.0159, 0.0259, 0.9619], ["O", 0.3418, 0.8754, 0.6595], ["O", 0.4588, 0.958, 0.7329], ["Si", 0.3883, 0.2367, 0.7851], ["O", 0.4863, 0.7489, 0.8292], ["Si", 0.2345, 0.7383, 0.64], ["Ga", 0.0685, 0.4323, 0.6442], ["O", 0.8908, 0.5072, 0.7301], ["O", 0.7426, 0.0918, 0.865], ["O", 0.3309, 0.7411, 0.8788], ["O", 0.8659, 0.16, 0.6199], ["O", 0.7172, 0.8376, 0.8786], ["O", 0.9139, 0.3979, 0.7785], ["Si", 0.9134, 0.3059, 0.8055], ["O", 0.4332, 0.0251, 0.856], ["Ga", 0.0292, 0.2872, 0.7105], ["Si", 0.4602, 0.5721, 0.7139], ["O", 0.5938, 0.903, 0.6656], ["O", 0.8335, 0.6761, 0.6188], ["O", 0.2141, 0.4566, 0.8695], ["O", 0.673, 0.9045, 0.7189], ["O", 0.0745, 0.3212, 0.8065], ["Ga", 0.6303, 0.7293, 0.8485], ["Si", 0.2422, 0.3951, 0.798], ["O", 0.3791, 0.1646, 0.8157], ["O", 0.0566, 0.5864, 0.8696], ["Si", 0.8191, 0.0121, 0.8815], ["Ga", 0.2971, 0.2392, 0.6929], ["Si", 0.7696, 0.339, 0.7217], ["O", 0.6328, 0.2397, 0.7425], ["O", 0.1407, 0.1112, 0.671], ["O", 0.3348, 0.4191, 0.7016], ["Si", 0.5108, 0.9765, 0.6517], ["O", 0.4776, 0.3245, 0.6625], ["O", 0.6507, 0.3337, 0.9643], ["Si", 0.6694, 0.8422, 0.6865], ["O", 0.548, 0.1376, 0.912], ["O", 0.6718, 0.8232, 0.6172], ["Ga", 0.8819, 0.7629, 0.8052], ["Si", 0.4112, 0.1666, 0.8495], ["O", 0.8405, 0.1675, 0.9668], ["N", 0.2855, 0.193, 0.867], ["O", 0.5727, 0.6654, 0.6884], ["O", 0.1569, 0.8206, 0.965], ["O", 0.5498, 0.376, 0.7806], ["O", 0.5579, 0.6145, 0.7934], ["O", 0.171, 0.368, 0.9648], ["Ga", 0.3321, 0.3902, 0.8608], ["N", 0.5631, 0.8492, 0.7741], ["O", 0.6838, 0.8436, 0.9651], ["O", 0.0467, 0.8995, 0.7862], ["O", 0.8316, 0.0583, 0.9138], ["Si", 0.608, 0.5393, 0.77], ["O", 0.4155, 0.6859, 0.7279], ["Ga", 0.1337, 0.9497, 0.9449], ["O", 0.8909, 0.3912, 0.8327], ["Si", 0.1356, 0.107, 0.8891], ["Si", 0.5467, 0.2449, 0.6822], ["N", 0.319, 0.15, 0.9607], ["O", 0.3009, 0.8161, 0.8104], ["O", 0.7741, 0.833, 0.8197], ["Si", 0.6463, 0.4656, 0.8756], ["O", 0.3506, 0.1881, 0.6169], ["O", 0.6998, 0.3709, 0.6936], ["O", 0.9851, 0.6775, 0.8206], ["Ga", 0.052, 0.5077, 0.7533], ["O", 0.845, 0.2458, 0.7162], ["O", 0.5775, 0.1364, 0.6645], ["O", 0.1443, 0.6068, 0.6615], ["O", 0.1, 0.7004, 0.7597], ["O", 0.5037, 0.4957, 0.9645], ["N", 0.5784, 0.2944, 0.8622], ["O", 0.7883, 0.6389, 0.7721], ["O", 0.3193, 0.6809, 0.6183], ["O", 0.1406, 0.4362, 0.7335], ["O", 0.6383, 0.3359, 0.6176], ["O", 0.4944, 0.4794, 0.617], ["O", 0.8025, 0.5608, 0.8597], ["Ga", 0.9614, 0.9923, 0.7562], ["O", 0.8239, 0.6549, 0.9641], ["Ga", 0.7602, 0.9686, 0.7883], ["Si", 0.9354, 0.5484, 0.8456], ["O", 0.0426, 0.1231, 0.7233], ["Ga", 0.6201, 0.1482, 0.8777], ["Ga", 0.0211, 0.1546, 0.6416], ["O", 0.5453, 0.5354, 0.8639], ["Si", 0.1671, 0.5201, 0.9511], ["N", 0.4121, 0.1648, 0.7066], ["Ga", 0.9329, 0.6864, 0.7434], ["Ga", 0.8304, 0.0081, 0.9491], ["Si", 0.1947, 0.5808, 0.8838], ["Ga", 0.8236, 0.8246, 0.6356], ["O", 0.1687, 0.2387, 0.9112], ["O", 0.7931, 0.1369, 0.8042], ["O", 0.5184, 0.9958, 0.6177], ["Si", 0.5265, 0.8526, 0.7388], ["O", 0.9779, 0.4751, 0.6167], ["O", 0.1593, 0.8047, 0.6186], ["O", 0.1647, 0.5392, 0.9178], ["O", 0.3117, 0.6488, 0.9658], ["O", 0.0277, 0.2869, 0.6699], ["O", 0.0214, 0.5003, 0.9659], ["Si", 0.4653, 0.1135, 0.7365], ["Ga", 0.4973, 0.1551, 0.9463], ["Ga", 0.3746, 0.8352, 0.8454], ["O", 0.557, 0.5444, 0.7381], ["O", 0.2675, 0.2843, 0.7768], ["Ga", 0.1509, 0.8045, 0.7933], ["O", 0.3475, 0.4105, 0.8232], ["N", 0.8359, 0.8934, 0.6725], ["Si", 0.4644, 0.6993, 0.7947], ["O", 0.2999, 0.5647, 0.7866], ["O", 0.1563, 0.3324, 0.6201], ["O", 0.996, 0.9938, 0.6188], ["O", 0.1307, 0.9723, 0.9068], ["O", 0.3647, 0.1081, 0.763], ["Ga", 0.9956, 0.9769, 0.6957], ["Si", 0.4926, 0.3353, 0.6283], ["Ga", 0.1859, 0.2139, 0.9479], ["O", 0.9646, 0.8559, 0.728], ["O", 0.4977, 0.0082, 0.9659], ["O", 0.6579, 0.4785, 0.9094], ["Ga", 0.6645, 0.5085, 0.9468]]}, "definitions": "The barrier for holes is the channel's valence edge less the insulator's, and that for electrons is the insulator's conduction edge less the channel's. By our own rule, the glass's valence edge passes over one filled level for every 20 anions, which in oxides usually puts it 0.2 to 0.7 eV under the highest, and with nitrogen can put it further. Its conduction edge passes over up to as many empty levels that are spread over fewer than ten atoms.", "run_times": ["r²SCAN and HSE06 on the channel's crystal (8 atoms): 8 s on 16 vCPUs (Intel Xeon).", "melt, quench and vibrations of the glass with PET-MAD, 6 runs (123 atoms): 1,172 to 3,433 s each on 4 vCPUs (AMD EPYC, Intel Xeon).", "r²SCAN relaxation of the glass in the DFT code, 6 runs (123 atoms): 211 to 495 s each on 16 vCPUs (AMD EPYC, Intel Xeon).", "levels of the glass in the DFT code, once with HSE06 and twice with dielectric-dependent PBE0, 6 runs (123 atoms): 395 to 811 s each on 16 vCPUs (AMD EPYC, Intel Xeon).", "melt and quench of the insulator on the channel with PET-MAD, 10 runs (292 atoms): 1,325 to 2,921 s each on 16 vCPUs (AMD EPYC).", "r²SCAN relaxation of the stack in the DFT code, 10 runs (388 atoms): 218 to 631 s each on 16 vCPUs (Intel Xeon)."]}